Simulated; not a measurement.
{"material": "amorphous SiO₂/largely crystalline HfO₂ with an oxide layer of 75% Sc and 25% Mg", "family": "dipole layers between amorphous silica and largely crystalline hafnia", "design": {"dopant": "Mg", "codopant": "Sc", "share": 75}, "added_cations_1e14_per_cm2": {"Mg": 1.81, "Sc": 5.44}, "method": "Learned potentials made this structure. NEP89 quenched the two films, and PET-MAD relaxed them, and then, with every mass set to 25 u, melted the middle of the stack at 5000 K, held it at 3200 K for 4.5 ps, cooled it to 1400 K in 9 ps and then to 100 K, and relaxed it. r²SCAN at 500 eV (PAW, Γ point, dipole correction) then relaxed it for up to 12 steps, towards 0.12 eV/Å. Atoms tagged 0 stayed where the potentials put them, and those tagged 2 moved as one body. The undoped stacks' and crystalline oxides' values were calculated beforehand in the DFT code, with the same PAW files. A threshold shift is the vacuum step of a blank, which is the same stack with a layer of HfO₂, less this stack's.", "check_against_measurements": "This method missed its check: for six elements, differences between mean shifts were 0.32 V off, where 0.25 was allowed and predicting no change gives 0.44. That supports a large change's direction, and not its size. The other quantities are unchecked. Measured with Sc alone, in other stacks: −0.05 V for a whole film of its oxide, with fixed charge taken out (Adachi et al., ECS Transactions 11(4), 157, 2007).", "limits": "There is no silicon channel, gate metal or fixed charge, and the layer was put at the interface by hand. The potentials have no explicit long-range electrostatics. PET-MAD's energies favour large dipoles more than r²SCAN's do, so it probably exaggerates differences between layers. The slab's free faces can set its gap. The melt's height is fixed by an assumed volume for each oxide, which the added thickness mostly repeats.", "note": "This is one small glass. Its step scatters from glass to glass by 0.6 to 1.2 V, depending on the layer, so only the mean of many is a prediction. A state's shares are as the DFT code divides it among the atoms, and another division would give other shares.", "zero_of_the_shifts": "The blank only adds HfO₂ to HfO₂, which should shift nothing, yet its vacuum step lies 0.26 ± 0.05 V from that of the stack with no layer, for an unknown cause. So the zero of these shifts is unsure by about that much, and those from the blank were mostly more negative than the measured ones. This layer's mean shift is negative from the blank and positive from the stack with no layer, so the calculation doesn't show which way it moves a threshold.", "threshold_shift_of_all_cells_V": {"mean": -0.183, "standard_error": 0.07, "cells": 128, "mean_from_the_stack_with_no_layer": 0.082}, "r2SCAN": {"vacuum_step_hafnia_less_silica_eV": -0.973, "slab_gap_eV": 4.158, "highest_filled_state_shares": {"O": 0.95, "Si": 0.0, "Hf": 0.05, "Sc": 0.0, "Mg": 0.0}, "lowest_empty_state_shares": {"O": 0.38, "Si": 0.01, "Hf": 0.47, "Sc": 0.13, "Mg": 0.0}, "threshold_shift_V": 0.206, "largest_force_left_eV_per_angstrom": 0.071, "dopants": {"Mg": {"effective_coordination_number": 3.59, "oxygen_bond_angstrom": 2.004, "share_of_its_oxygens_on_Si": 0.62, "share_of_its_oxygens_on_Hf": 0.5}, "Sc": {"effective_coordination_number": 4.45, "oxygen_bond_angstrom": 2.048, "share_of_its_oxygens_on_Si": 0.42, "share_of_its_oxygens_on_Hf": 0.71}}, "Si_O_Si_bridges": 41, "oxygens_on_one_Si": 14, "O_O_bonds": 0}, "structure_from_the_learned_potentials": {"cell_angstrom": [10.5, 10.5, 29.0], "elements": "O Si Si O O Si Si O O Si O O O O O O Si Si O O O O O Si O O O O O Si O O Si Si Si O O O O O Si O Si O O Si O Si O O O O O O Si Si Si O Si O Si O O O O O Si Si Si O O O O O Hf O O O O O Hf O Hf O Hf O O O O Hf O O O O O Hf O Hf Hf O Hf O O Hf Hf O O O O Hf O O Hf O O Hf Hf O Hf Hf O Hf Hf O O O Hf O O O O Hf O Hf O O Hf Hf O O O O O O Sc Sc Sc Sc Sc O O O Mg O O O O O O Mg Sc O O", "tags": "1000100101101101111100110000111110100111001011001001100111001011001001112222122121212212112222211222212112121122122112121111112121122112221111111111111111111111111", "positions_angstrom": [[9.802, 2.306, 13.068], [0.858, 0.258, 6.79], [0.683, 7.931, 6.442], [0.767, 7.976, 8.072], [5.326, 0.058, 11.689], [5.648, 7.048, 6.696], [1.409, 3.101, 6.855], [4.447, 8.173, 15.795], [6.904, 7.275, 5.644], [0.216, 0.337, 15.982], [10.259, 10.025, 14.741], [8.52, 2.298, 8.317], [3.638, 1.719, 10.048], [7.874, 9.346, 11.818], [2.857, 6.079, 8.161], [2.058, 0.39, 12.7], [3.98, 6.755, 15.131], [4.968, 1.54, 11.002], [9.42, 7.172, 11.292], [1.858, 9.146, 10.458], [10.346, 3.455, 6.596], [1.143, 9.414, 5.908], [0.756, 4.644, 16.352], [9.354, 8.774, 11.236], [4.306, 6.373, 6.04], [8.108, 4.556, 7.096], [7.948, 8.412, 7.729], [8.141, 2.042, 5.844], [10.483, 9.377, 12.265], [7.513, 2.519, 9.597], [0.864, 5.902, 9.945], [7.042, 6.723, 14.351], [3.872, 7.411, 12.168], [8.178, 8.204, 6.108], [6.244, 9.289, 11.306], [1.36, 10.481, 8.312], [1.685, 6.778, 5.914], [1.404, 2.661, 11.083], [6.415, 9.244, 9.718], [2.694, 8.411, 12.719], [8.206, 0.493, 6.398], [6.148, 6.028, 7.844], [8.894, 3.336, 12.129], [6.993, 0.261, 7.492], [4.185, 6.497, 13.503], [1.648, 9.491, 12.06], [1.627, 2.932, 8.442], [8.802, 3.104, 6.921], [9.855, 9.311, 9.785], [5.395, 8.51, 7.426], [6.852, 3.969, 9.347], [8.436, 2.357, 10.911], [3.299, 6.69, 10.831], [9.749, 0.4, 6.912], [2.838, 5.842, 6.568], [2.434, 2.831, 9.878], [9.794, 5.831, 10.437], [5.352, 8.039, 11.823], [6.639, 9.308, 8.161], [1.596, 1.596, 6.222], [0.976, 6.233, 16.1], [2.412, 4.269, 6.282], [1.791, 0.755, 16.053], [6.206, 1.633, 9.928], [9.667, 7.594, 5.918], [8.064, 9.692, 5.403], [2.498, 5.768, 9.734], [0.899, 9.18, 9.163], [7.376, 5.182, 8.413], [8.643, 5.827, 9.266], [7.652, 3.939, 12.917], [3.103, 4.307, 10.029], [4.561, 6.564, 21.786], [4.23, 8.314, 23.597], [3.082, 10.064, 23.171], [7.039, 4.814, 23.55], [8.426, 1.293, 19.817], [9.484, 8.317, 23.594], [7.082, 10.068, 21.591], [8.72, 3.157, 17.968], [0.418, 1.314, 22.064], [8.834, 6.357, 17.892], [5.675, 4.813, 22.072], [6.104, 6.624, 17.862], [3.085, 3.064, 23.168], [1.787, 4.82, 23.547], [5.587, 9.834, 17.992], [7.088, 6.558, 21.589], [5.867, 1.396, 19.812], [7.108, 10.164, 19.455], [4.558, 3.064, 21.778], [4.556, 10.067, 21.786], [9.809, 6.568, 21.781], [1.786, 1.314, 23.537], [9.483, 4.82, 23.597], [2.076, 9.993, 19.468], [0.854, 6.732, 17.693], [8.338, 6.564, 23.174], [5.673, 1.316, 22.076], [9.481, 1.31, 23.592], [8.336, 3.065, 23.179], [3.3, 8.292, 20.004], [1.833, 3.068, 21.584], [9.897, 1.457, 18.434], [4.945, 4.832, 17.724], [7.088, 3.065, 21.593], [3.297, 0.912, 18.908], [9.809, 3.068, 21.789], [0.606, 0.867, 19.89], [7.692, 2.519, 16.11], [9.802, 10.064, 21.776], [7.042, 8.314, 23.543], [8.258, 6.66, 15.826], [1.833, 10.061, 21.584], [1.837, 6.564, 21.584], [7.329, 3.134, 19.538], [7.382, 6.569, 19.465], [4.227, 1.319, 23.596], [1.947, 6.769, 19.52], [3.085, 6.563, 23.172], [10.462, 10.137, 17.505], [4.833, 1.453, 17.905], [10.122, 4.681, 18.334], [7.538, 0.834, 14.839], [0.739, 2.937, 18.218], [0.743, 5.142, 19.883], [0.424, 4.818, 22.07], [3.551, 6.128, 18.421], [1.789, 8.316, 23.541], [6.212, 3.126, 17.749], [8.1, 8.563, 16.537], [8.336, 10.064, 23.173], [7.039, 1.318, 23.552], [4.543, 8.084, 18.371], [0.63, 8.331, 19.772], [4.229, 4.81, 23.591], [0.422, 8.318, 22.066], [5.671, 8.316, 22.072], [2.768, 8.988, 17.741], [4.768, 5.478, 15.781], [5.908, 4.793, 19.762], [5.946, 8.253, 19.948], [8.512, 4.809, 19.8], [5.954, 3.045, 15.09], [9.773, 8.254, 18.027], [1.378, 2.208, 12.931], [4.475, 2.076, 14.284], [6.759, 9.977, 16.105], [1.885, 2.876, 16.467], [9.72, 4.571, 11.443], [10.19, 6.869, 15.377], [2.368, 6.628, 15.416], [3.221, 9.814, 16.041], [7.484, 0.8, 17.474], [9.876, 1.749, 16.196], [2.606, 2.844, 14.472], [8.367, 8.524, 19.371], [4.796, 2.42, 12.343], [4.698, 0.683, 15.934], [9.032, 0.443, 13.59], [6.501, 4.835, 14.196], [3.684, 3.195, 17.367], [7.93, 4.575, 15.742]]}, "structure_after_r2SCAN": {"cell_angstrom": [10.5, 10.5, 29.0], "elements": "O Si Si O O Si Si O O Si O O O O O O Si Si O O O O O Si O O O O O Si O O Si Si Si O O O O O Si O Si O O Si O Si O O O O O O Si Si Si O Si O Si O O O O O Si Si Si O O O O O Hf O O O O O Hf O Hf O Hf O O O O Hf O O O O O Hf O Hf Hf O Hf O O Hf Hf O O O O Hf O O Hf O O Hf Hf O Hf Hf O Hf Hf O O O Hf O O O O Hf O Hf O O Hf Hf O O O O O O Sc Sc Sc Sc Sc O O O Mg O O O O O O Mg Sc O O", "tags": "1000100101101101111100110000111110100111001011001001100111001011001001112222122121212212112222211222212112121122122112121111112121122112221111111111111111111111111", "positions_angstrom": [[9.619, 2.264, 13.013], [0.858, 0.258, 6.79], [0.683, 7.931, 6.442], [0.767, 7.976, 8.072], [5.369, 0.093, 11.636], [5.648, 7.048, 6.696], [1.409, 3.101, 6.855], [4.152, 8.061, 15.554], [6.904, 7.275, 5.644], [-0.188, 0.267, 15.658], [9.772, 9.956, 14.448], [8.52, 2.298, 8.317], [3.586, 1.662, 9.957], [7.931, 9.391, 11.828], [2.857, 6.079, 8.161], [2.169, 0.335, 12.665], [3.715, 6.638, 14.89], [4.941, 1.538, 10.874], [9.359, 7.13, 11.302], [1.944, 9.139, 10.388], [10.346, 3.455, 6.596], [1.143, 9.414, 5.908], [0.479, 4.545, 16.004], [9.419, 8.729, 11.268], [4.306, 6.373, 6.04], [8.108, 4.556, 7.096], [7.948, 8.412, 7.729], [8.141, 2.042, 5.844], [10.641, 9.217, 12.22], [7.461, 2.49, 9.544], [0.843, 5.908, 9.966], [6.741, 6.634, 14.034], [3.92, 7.374, 12.044], [8.178, 8.204, 6.108], [6.284, 9.305, 11.296], [1.36, 10.481, 8.312], [1.685, 6.778, 5.914], [1.316, 2.512, 11.03], [6.476, 9.231, 9.72], [2.794, 8.384, 12.658], [8.206, 0.493, 6.398], [6.148, 6.028, 7.844], [8.767, 3.307, 12.058], [6.993, 0.261, 7.492], [4.096, 6.339, 13.293], [1.752, 9.447, 11.99], [1.627, 2.932, 8.442], [8.802, 3.104, 6.921], [9.876, 9.296, 9.813], [5.395, 8.51, 7.426], [6.852, 3.969, 9.347], [8.322, 2.262, 10.883], [3.348, 6.713, 10.695], [9.749, 0.4, 6.912], [2.838, 5.842, 6.568], [2.384, 2.783, 9.882], [9.764, 5.808, 10.431], [5.395, 8.044, 11.788], [6.639, 9.308, 8.161], [1.596, 1.596, 6.222], [0.689, 6.134, 15.748], [2.412, 4.269, 6.282], [1.383, 0.702, 15.645], [6.134, 1.603, 9.754], [9.667, 7.594, 5.918], [8.064, 9.692, 5.403], [2.47, 5.744, 9.715], [0.899, 9.18, 9.163], [7.376, 5.182, 8.413], [8.639, 5.836, 9.243], [7.492, 3.917, 12.771], [3.013, 4.275, 10.09], [4.202, 6.477, 21.445], [3.872, 8.226, 23.256], [2.724, 9.977, 22.83], [6.681, 4.727, 23.21], [8.078, 1.187, 19.462], [9.125, 8.23, 23.254], [6.724, 9.98, 21.251], [8.404, 3.073, 17.677], [0.06, 1.227, 21.724], [8.524, 6.301, 17.565], [5.317, 4.726, 21.732], [5.774, 6.537, 17.56], [2.727, 2.976, 22.828], [1.429, 4.732, 23.206], [5.239, 9.72, 17.673], [6.73, 6.471, 21.249], [5.509, 1.297, 19.494], [6.748, 10.069, 19.133], [4.2, 2.977, 21.437], [4.198, 9.98, 21.446], [9.451, 6.48, 21.441], [1.427, 1.227, 23.196], [9.124, 4.732, 23.257], [1.722, 9.898, 19.12], [0.55, 6.649, 17.328], [7.98, 6.477, 22.834], [5.315, 1.229, 21.735], [9.122, 1.223, 23.252], [7.978, 2.978, 22.839], [2.942, 8.224, 19.659], [1.474, 2.981, 21.244], [9.588, 1.385, 18.132], [4.621, 4.735, 17.485], [6.73, 2.977, 21.252], [2.944, 0.792, 18.503], [9.45, 2.981, 21.448], [0.286, 0.802, 19.574], [7.338, 2.462, 15.84], [9.444, 9.977, 21.435], [6.683, 8.227, 23.202], [7.963, 6.588, 15.487], [1.474, 9.974, 21.243], [1.479, 6.476, 21.244], [7.008, 3.057, 19.226], [7.053, 6.51, 19.135], [3.869, 1.231, 23.256], [1.6, 6.683, 19.185], [2.726, 6.476, 22.832], [10.148, 10.072, 17.195], [4.532, 1.357, 17.591], [9.785, 4.605, 17.985], [7.09, 0.784, 14.529], [0.416, 2.862, 17.882], [0.382, 5.063, 19.536], [0.065, 4.731, 21.729], [3.207, 6.034, 18.12], [1.431, 8.229, 23.201], [5.898, 3.06, 17.463], [7.771, 8.488, 16.211], [7.978, 9.976, 22.832], [6.68, 1.231, 23.211], [4.191, 7.989, 18.029], [0.272, 8.242, 19.418], [3.871, 4.723, 23.251], [0.064, 8.23, 21.726], [5.312, 8.228, 21.732], [2.396, 8.887, 17.385], [4.462, 5.362, 15.549], [5.562, 4.704, 19.463], [5.596, 8.162, 19.619], [8.168, 4.747, 19.461], [5.615, 2.985, 14.842], [9.442, 8.178, 17.689], [1.175, 2.05, 12.874], [4.25, 1.922, 13.998], [6.379, 9.882, 15.787], [1.632, 2.807, 16.198], [9.652, 4.504, 11.378], [9.902, 6.757, 15.011], [2.086, 6.522, 15.049], [2.849, 9.735, 15.699], [7.003, 0.757, 17.143], [9.444, 1.644, 15.912], [2.43, 2.791, 14.246], [8.024, 8.452, 19.025], [4.777, 2.491, 12.145], [4.346, 0.56, 15.626], [8.585, 0.47, 13.343], [6.146, 4.756, 13.918], [3.383, 3.106, 17.115], [7.563, 4.533, 15.517]]}, "run_times": ["melt and quench of 2 cells with the learned potential PET-MAD, 64 runs (163 atoms): 2,967 to 6,470 s each on 4 vCPUs (AMD EPYC, Intel Xeon).", "r²SCAN relaxation, 128 runs (163 atoms): 99 to 826 s each on 16 vCPUs (AMD EPYC, Intel Xeon).", "HSE06 single point, 4 runs (163 atoms): 669 to 952 s each on 16 vCPUs (Intel Xeon)."]}